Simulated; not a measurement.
{"formula": "Sc2Cr4Al3C3", "space_group": "C2/c", "property": "electric field gradients and quadrupole couplings", "method": {"name": "r²SCAN", "program": "dft", "known_error": "In our tests on 74 crystals, none a known magnet or with a U, 83 quadrupole couplings lay typically 10% from the measured ones, but small ones can be far off, and in four salts with nearly degenerate d orbitals Fe's Mössbauer splittings were mostly 1.6 to 3 times too large."}, "notes": ["The gradients are for atoms at rest. Vzz is the tensor's principal value of largest size. A coupling is the size of eQVzz/h, for the isotope's tabulated quadrupole moment Q (Stone, IAEA, INDC(NDS)-0833, 2021). A site's number counts its element's sites in the structure's order.", "The gradients are those of the magnetic state, whose order, uneven filling of the orbitals or slight distortion can give a site a gradient or an asymmetry that the structure's symmetry forbids. Where it makes a site's atoms differ, the largest is given. An NQR line leaves out the hyperfine field of that order, which would split it.", "The remaining notes are on the crystal's structure and ground state.", "r²SCAN can give a metal moments that are too large, or that the real one lacks, and can choose the wrong order."], "caution": "Some of these results are doubtful; see the notes after them.", "values": {"sites": {"Sc": {"Vzz_1e21_V_per_m2": -1.12, "asymmetry": 0.57, "isotope": "45Sc", "quadrupole_coupling_size_MHz": 5.96, "highest_NQR_line_MHz": 1.23}, "Cr1": {"Vzz_1e21_V_per_m2": -1.77, "asymmetry": 0.8, "isotope": "53Cr", "quadrupole_coupling_size_MHz": 6.43, "highest_NQR_line_MHz": 3.54}, "Cr2": {"Vzz_1e21_V_per_m2": -1.73, "asymmetry": 0.73, "isotope": "53Cr", "quadrupole_coupling_size_MHz": 6.26, "highest_NQR_line_MHz": 3.4}, "Al1": {"Vzz_1e21_V_per_m2": -2.18, "asymmetry": 0.43, "Vzz_axis": "at 88° to its shortest bond (to Al)", "isotope": "27Al", "quadrupole_coupling_size_MHz": 7.73, "highest_NQR_line_MHz": 2.24}, "Al2": {"Vzz_1e21_V_per_m2": -2.42, "asymmetry": 0.43, "Vzz_axis": "at 89° to its shortest bond (to Al)", "isotope": "27Al", "quadrupole_coupling_size_MHz": 8.59, "highest_NQR_line_MHz": 2.49}, "C1": {"Vzz_1e21_V_per_m2": 0.72, "asymmetry": 0.04}, "C2": {"Vzz_1e21_V_per_m2": 0.69, "asymmetry": 0.9}}}, "structure": {"cell": {"a": 9.067, "b": 5.243, "c": 13.227, "beta": 103.43}, "sites": [["Sc", "8f", 0.0422, 0.0799, 0.889], ["Cr", "8f", 0.1083, 0.4057, 0.0749], ["Cr", "8f", 0.2306, 0.4213, 0.4251], ["Al", "4e", 0, 0.4258, 0.25], ["Al", "8f", 0.2456, 0.1605, 0.2508], ["C", "4c", 0.25, 0.25, 0], ["C", "8f", 0.087, 0.2614, 0.4998]], "relaxed_in": "r²SCAN", "starting_structure": "a calculated one from the Open Quantum Materials Database"}, "ground_state": {"method": "r²SCAN", "program": "dft", "energy_above_hull_meV_per_atom": 0, "magnetic_order": "antiferromagnetic"}, "notes_on_the_results": {"notes": ["By Löwdin's projections, Al1's p orbital along the axis of Vzz holds 0.98 electrons, and the two across it 0.76 each on average; Al2's p orbital along the axis of Vzz holds 0.99 electrons, and the two across it 0.77 each on average. These counts move charge from anions to cations, so they compare only between sites with like neighbours, and to about 0.03 electron. In our tests such counts followed large changes of a gradient, but not always those of about 10%.", "At Sc, Cr1, Cr2, C1 and C2, a coarser mesh of k-points may change the gradient by up to a quarter, or by 0.04 × 10²¹ V/m² where it is small.", "Where the asymmetry is near 1, Vzz's sign and axis say little."]}, "run_times": {"this_property": ["r²SCAN single point with electric field gradients, 2 runs (24 atoms, spin-polarised): 2.5 min (297 k-points) and 6.2 min (676 k-points) on 16 vCPUs (AMD EPYC).", "r²SCAN single point (24 atoms, 297 k-points, spin-polarised): 3.4 min on 16 vCPUs (AMD EPYC).", "Together these used 3.2 vCPU-hours."]}}